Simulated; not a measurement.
{"formula": "GaO(OH)", "space_group": "Pmn2_1", "property": "electronic permittivity and Born charges", "method": {"name": "HSE06 perturbation theory, with the ions held, on the structure from r²SCAN", "program": "dft", "known_error": "In our tests of HSE06 on 19 crystals without moments, the electronic permittivity was typically 2% from the measured one, and at worst 35% too low, but no tested crystal was molecular or hydrogen-bonded."}, "notes": ["The indices and the reflectance, at normal incidence, hold well below the gap and above the vibrations, and the polarisability is by Clausius and Mossotti's relation. A single permittivity is a mean over directions, and the single index and the reflectance follow from the mean electronic permittivity. The principal indices are listed lowest first, and the birefringence is their spread.", "Tensors have x along a and y in the plane of a and b, and a Born tensor is that of the atom at its site's listed position, with a row for each direction of the field. An element's sites are numbered in the structure's order.", "The structure's stability wasn't tested in HSE06.", "The remaining notes are on the crystal's structure and ground state.", "A real form can lie above another if it is made at high pressure or temperature. DFT can also misrank two forms, as r²SCAN puts rutile above anatase, and hcp Co above bcc.", "The gap in r²SCAN is typically 20 to 30% too narrow, by our tests."], "structure": {"cell": {"a": 2.958, "b": 4.346, "c": 4.905}, "sites": [["Ga", "2a", 0, 0.2216, 0], ["O", "2a", 0, 0.0068, 0.3473], ["O", "2a", 0, 0.4983, 0.642], ["H", "2a", 0, 0.3117, 0.5184]], "relaxed_in": "r²SCAN", "starting_structure": "a calculated one from the Materials Project"}, "values": {"electronic_permittivity": 3.52, "refractive_index": 1.88, "principal_refractive_indices": [1.871, 1.871, 1.884], "birefringence": 0.013, "reflectance_below_the_gap": 0.093, "electronic_polarisability_Å3_per_formula_unit": 3.43, "electronic_permittivity_tensor": [[3.5, 0, 0], [0, 3.55, 0], [0, 0, 3.5]], "born_charges_e": [{"site": "Ga", "mean": 3.3, "tensor": [[3.39, 0, 0], [0, 3.17, -0.18], [0, -0.12, 3.33]]}, {"site": "O1", "mean": -2.14, "tensor": [[-2.03, 0, 0], [0, -2.2, 0.2], [0, 0.21, -2.19]]}, {"site": "O2", "mean": -1.93, "tensor": [[-1.66, 0, 0], [0, -2.27, 0.09], [0, 0.16, -1.86]]}, {"site": "H", "mean": 0.78, "tensor": [[0.3, 0, 0], [0, 1.3, 0.66], [0, 0.54, 0.73]]}]}, "measured": ["Measured on GaO(OH) (Pnma): refractive index 1.827 (at 589 nm).", "Measured on Ga2O3(H2O) (orthorhombic, Pnma): refractive index 1.84 (single value)."], "ground_state": {"method": "r²SCAN", "program": "dft", "energy_above_hull_meV_per_atom": 14, "magnetic_order": "none"}, "notes_on_the_results": {"notes": ["The remaining notes are on the crystal's structure and ground state.", "The crystal lies 14 meV per atom above another structure of this formula, a measured one (COD 2106422) in space group Pnma."]}, "run_times": {"this_property": ["HSE06 single point (8 atoms, 54 k-points): 6 s on 16 vCPUs (AMD EPYC).", "HSE06 DFPT permittivity and Born charges with their ground state (8 atoms, 54 k-points, further k-points of its own for the field's response): 18 s on 16 vCPUs (AMD EPYC).", "Together these used 6.4 vCPU-minutes."]}}